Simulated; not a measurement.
{"formula": "CoCrO4", "space_group": "Cmcm", "property": "shifts of the vibrations at Γ with pressure", "method": {"name": "harmonic modes at Γ, from force constants by displacements in r²SCAN+U, in cells with 2% less and more volume, with the shape and atoms relaxed, in the same magnetic order", "program": "The DFT code, with our own scripts for the modes and their slopes", "known_error": "We haven't tested a magnet's slopes against measurement, but in 14 insulators without moments, half of 62 measured slopes, all under 10 cm⁻¹ per GPa, were met within 0.4."}, "notes": ["A Grüneisen parameter is −d ln ν/d ln V, and a slope is that times the frequency over the bulk modulus, both at zero pressure and 0 K.", "In our tests, two codes' Grüneisen parameters differed by up to 0.15 for lines above 170 cm⁻¹, and mostly by up to 0.4 for those from 90 to 150, and none under 90 was compared. For a line near 90 cm⁻¹ that pressure softens fast, they were −5.9 and −4.4.", "Polar modes are taken at their transverse frequencies.", "The magnetic order lowers the symmetry, and so splits some lines. Their means are given.", "The remaining notes are on the crystal's structure and ground state.", "In our tests on oxides, the gap in r²SCAN with a U missed measured ones by 0.5 eV on average, and was about as often too wide as too narrow.", "r²SCAN+U can choose the wrong magnetic order, or give one to a crystal that really has none."], "caution": "Some of these results are doubtful; see the notes after them.", "values": {"highest_mode_slope_cm-1_per_GPa": 2.0, "highest_mode_gruneisen_parameter": 0.15, "least_gruneisen_parameter_of_modes_from_50_cm-1": -0.16, "modes": [{"frequency_cm-1": 139, "symmetry": "B3g", "allowed_in": "Raman", "gruneisen_parameter": 1.2, "slope_cm-1_per_GPa": 2.2, "kinetic_energy_and_motion": "O 60%, Cr 40%; shifts CrO₄ groups"}, {"frequency_cm-1": 146, "symmetry": "B1u", "allowed_in": "infrared", "gruneisen_parameter": 0.4, "slope_cm-1_per_GPa": 0.8, "kinetic_energy_and_motion": "Co 61%, O 38%"}, {"frequency_cm-1": 167, "symmetry": "B1g", "allowed_in": "Raman", "gruneisen_parameter": 2.6, "slope_cm-1_per_GPa": 5.8, "kinetic_energy_and_motion": "O 66%, Cr 34%; shifts CrO₄ groups"}, {"frequency_cm-1": 169, "symmetry": "Au", "allowed_in": "neither Raman nor infrared", "gruneisen_parameter": 1.4, "slope_cm-1_per_GPa": 3.2, "kinetic_energy_and_motion": "Co 97%"}, {"frequency_cm-1": 174, "symmetry": "B1u", "allowed_in": "infrared", "gruneisen_parameter": 1.44, "slope_cm-1_per_GPa": 3.4, "kinetic_energy_and_motion": "Co 66%, Cr 19%"}, {"frequency_cm-1": 175, "symmetry": "B1g", "allowed_in": "Raman", "gruneisen_parameter": -0.16, "slope_cm-1_per_GPa": -0.4, "kinetic_energy_and_motion": "O 88%; turns CrO₄ groups"}, {"frequency_cm-1": 180, "symmetry": "Ag", "allowed_in": "Raman", "gruneisen_parameter": 1.23, "slope_cm-1_per_GPa": 3.0, "kinetic_energy_and_motion": "O 51%, Cr 49%; shifts CrO₄ groups"}, {"frequency_cm-1": 188, "symmetry": "B3u", "allowed_in": "infrared", "gruneisen_parameter": 0.34, "slope_cm-1_per_GPa": 0.9, "kinetic_energy_and_motion": "O 85%; turns CrO₄ groups"}, {"frequency_cm-1": 229, "symmetry": "B2u", "allowed_in": "infrared", "gruneisen_parameter": 1.37, "slope_cm-1_per_GPa": 4.3, "kinetic_energy_and_motion": "Co 82%"}, {"frequency_cm-1": 234, "symmetry": "Au", "allowed_in": "neither Raman nor infrared", "gruneisen_parameter": 0.69, "slope_cm-1_per_GPa": 2.2, "kinetic_energy_and_motion": "O 99%; turns CrO₄ groups"}, {"frequency_cm-1": 237, "symmetry": "B2g", "allowed_in": "Raman", "gruneisen_parameter": 1.95, "slope_cm-1_per_GPa": 6.3, "kinetic_energy_and_motion": "O 100%; turns CrO₄ groups"}, {"frequency_cm-1": 249, "symmetry": "B3u", "allowed_in": "infrared", "gruneisen_parameter": 2.57, "slope_cm-1_per_GPa": 8.7, "kinetic_energy_and_motion": "Co 53%, O 40%; stretches Co–O"}, {"frequency_cm-1": 280, "symmetry": "B2u", "allowed_in": "infrared", "gruneisen_parameter": 0.71, "slope_cm-1_per_GPa": 2.7, "kinetic_energy_and_motion": "Co 79%"}, {"frequency_cm-1": 313, "symmetry": "B3g", "allowed_in": "Raman", "gruneisen_parameter": 1.18, "slope_cm-1_per_GPa": 5.0, "kinetic_energy_and_motion": "O 82%, Cr 18%; turns CrO₄ groups"}, {"frequency_cm-1": 323, "symmetry": "B1u", "allowed_in": "infrared", "gruneisen_parameter": 1.79, "slope_cm-1_per_GPa": 7.9, "kinetic_energy_and_motion": "O 61%, Co 34%; turns CrO₄ groups"}, {"frequency_cm-1": 370, "symmetry": "Ag", "allowed_in": "Raman", "gruneisen_parameter": 0.22, "slope_cm-1_per_GPa": 1.1, "kinetic_energy_and_motion": "O 98%; bends CrO₄ groups"}, {"frequency_cm-1": 380, "symmetry": "B2g", "allowed_in": "Raman", "gruneisen_parameter": 0.62, "slope_cm-1_per_GPa": 3.2, "kinetic_energy_and_motion": "O 100%; bends CrO₄ groups"}, {"frequency_cm-1": 382, "symmetry": "B3u", "allowed_in": "infrared", "gruneisen_parameter": -0.01, "slope_cm-1_per_GPa": 0.0, "kinetic_energy_and_motion": "O 75%, Cr 25%; bends CrO₄ groups"}, {"frequency_cm-1": 398, "symmetry": "B2u", "allowed_in": "infrared", "gruneisen_parameter": 0.5, "slope_cm-1_per_GPa": 2.7, "kinetic_energy_and_motion": "O 85%; bends CrO₄ groups"}, {"frequency_cm-1": 401, "symmetry": "B1g", "allowed_in": "Raman", "gruneisen_parameter": 0.16, "slope_cm-1_per_GPa": 0.9, "kinetic_energy_and_motion": "O 83%, Cr 17%; bends CrO₄ groups"}, {"frequency_cm-1": 407, "symmetry": "Ag", "allowed_in": "Raman", "gruneisen_parameter": 0.06, "slope_cm-1_per_GPa": 0.3, "kinetic_energy_and_motion": "O 85%; bends CrO₄ groups"}, {"frequency_cm-1": 409, "symmetry": "Au", "allowed_in": "neither Raman nor infrared", "gruneisen_parameter": 1.3, "slope_cm-1_per_GPa": 7.3, "kinetic_energy_and_motion": "O 97%; bends CrO₄ groups"}, {"frequency_cm-1": 411, "symmetry": "B2u", "allowed_in": "infrared", "gruneisen_parameter": 0.22, "slope_cm-1_per_GPa": 1.2, "kinetic_energy_and_motion": "O 89%; bends CrO₄ groups"}, {"frequency_cm-1": 418, "symmetry": "B3g", "allowed_in": "Raman", "gruneisen_parameter": 0.76, "slope_cm-1_per_GPa": 4.4, "kinetic_energy_and_motion": "O 91%; bends CrO₄ groups"}, {"frequency_cm-1": 421, "symmetry": "B1u", "allowed_in": "infrared", "gruneisen_parameter": 0.65, "slope_cm-1_per_GPa": 3.8, "kinetic_energy_and_motion": "O 81%; bends CrO₄ groups"}, {"frequency_cm-1": 750, "symmetry": "B1g", "allowed_in": "Raman", "gruneisen_parameter": 0.38, "slope_cm-1_per_GPa": 3.9, "kinetic_energy_and_motion": "O 63%, Cr 37%; stretches Cr–O antisymmetrically"}, {"frequency_cm-1": 789, "symmetry": "B3u", "allowed_in": "infrared", "gruneisen_parameter": 0.43, "slope_cm-1_per_GPa": 4.6, "kinetic_energy_and_motion": "O 64%, Cr 36%; stretches Cr–O antisymmetrically"}, {"frequency_cm-1": 823, "symmetry": "Ag", "allowed_in": "Raman", "gruneisen_parameter": 0.38, "slope_cm-1_per_GPa": 4.3, "kinetic_energy_and_motion": "O 84%, Cr 16%; stretches Cr–O"}, {"frequency_cm-1": 823, "symmetry": "B2u", "allowed_in": "infrared", "gruneisen_parameter": 0.4, "slope_cm-1_per_GPa": 4.5, "kinetic_energy_and_motion": "O 86%; stretches Cr–O"}, {"frequency_cm-1": 952, "symmetry": "Ag", "allowed_in": "Raman", "gruneisen_parameter": 0.07, "slope_cm-1_per_GPa": 0.9, "kinetic_energy_and_motion": "O 83%, Cr 17%; stretches Cr–O"}, {"frequency_cm-1": 954, "symmetry": "B1u", "allowed_in": "infrared", "gruneisen_parameter": 0.17, "slope_cm-1_per_GPa": 2.2, "kinetic_energy_and_motion": "O 68%, Cr 32%; stretches Cr–O antisymmetrically"}, {"frequency_cm-1": 964, "symmetry": "B2u", "allowed_in": "infrared", "gruneisen_parameter": 0.08, "slope_cm-1_per_GPa": 1.0, "kinetic_energy_and_motion": "O 82%, Cr 17%; stretches Cr–O"}, {"frequency_cm-1": 983, "symmetry": "B3g", "allowed_in": "Raman", "gruneisen_parameter": 0.15, "slope_cm-1_per_GPa": 2.0, "kinetic_energy_and_motion": "O 68%, Cr 32%; stretches Cr–O antisymmetrically"}], "bulk_modulus_GPa": 73, "percent_change_of_axes_for_1_percent_of_volume": {"a": 0.07, "b": 0.42, "c": 0.51}}, "structure": {"cell": {"a": 5.504, "b": 8.242, "c": 6.291}, "sites": [["Co", "4a", 0, 0, 0], ["Cr", "4c", 0, 0.359, 0.25], ["O", "8f", 0, 0.2455, 0.0418], ["O", "8g", 0.2527, 0.4753, 0.25]], "relaxed_in": "r²SCAN+U (U = 2.3 eV on Co and 1 eV on Cr)", "starting_structure": "a measured one from the Crystallography Open Database"}, "ground_state": {"method": "r²SCAN+U", "program": "dft", "energy_above_hull_meV_per_atom": 0, "magnetic_order": "antiferromagnetic"}, "notes_on_the_results": {"notes": ["Those differ slightly, which adds to the error of any difference between the runs, and can by itself fail a check.", "A separate calculation of its harmonic spectrum, by frozen waves, found no imaginary mode at its own wavevectors."]}, "run_times": {"this_property": ["r²SCAN+U relaxation in a fixed cell, 7 runs (24 atoms, 140 k-points, spin-polarised): from 34 s (1 step) to 2.5 min (5 steps) on 16 vCPUs, summing to 8.1 min.", "r²SCAN+U finite-difference Γ-point phonons with their ground state, 2 runs (24 atoms, 60 k-points, spin-polarised): 14 to 15 min each on 16 vCPUs (AMD EPYC).", "r²SCAN+U finite-difference Γ-point phonons with their ground state (24 atoms, 60 k-points, spin-polarised): 54 min on 16 vCPUs (AMD EPYC).", "Together these used 24 vCPU-hours."]}}